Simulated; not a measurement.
{"formula": "C12H28Cs2MgN12O22", "space_group": "P-1", "property": "refractive index and optical absorption", "method": {"name": "r²SCAN+rVV10 by independent particles, moved to HSE06's gap, without excitons, local fields, phonons or spin–orbit coupling", "program": "dft", "known_error": "In our tests on 54 crystals with direct gaps over 1.2 eV, it missed the refractive index measured below the gap by 3% on average, while Abbe numbers were about a quarter too high, and absorption near the edge was often only half the measured."}, "notes": ["Local fields, which are strong in a molecule or a molecular ion, would lower the index most along its bonds, and can halve the birefringence, though they hardly changed a carbonate's.", "The onsets share the error of HSE06's gap. In our tests on 19 crystals other than halides to which it gave over 6 eV, HSE06 missed the measured gap, mostly an edge of absorption, by 0.65 eV on average, and was usually too narrow.", "Coordinates of k are in the reciprocal axes of the conventional cell.", "The remaining notes are on the crystal's structure and ground state.", "The gap in r²SCAN+rVV10 is typically 20 to 30% too narrow, by our tests."], "structure": {"cell": {"a": 6.524, "b": 11.537, "c": 11.722, "alpha": 113.57, "beta": 102.69, "gamma": 103.17}, "sites": [["Cs", "2i", 0.1657, 0.9484, 0.3321], ["Mg", "1a", 0, 0, 0], ["C", "2i", 0.236, 0.4773, 0.8578], ["C", "2i", 0.2393, 0.4775, 0.4511], ["C", "2i", 0.2448, 0.4776, 0.2545], ["C", "2i", 0.3319, 0.6909, 0.4474], ["C", "2i", 0.338, 0.6878, 0.8488], ["C", "2i", 0.3533, 0.6941, 0.052], ["O", "2i", 0.0155, 0.1291, 0.1882], ["O", "2i", 0.141, 0.1603, 0.971], ["O", "2i", 0.1593, 0.1933, 0.5518], ["O", "2i", 0.1813, 0.3538, 0.8069], ["O", "2i", 0.2176, 0.4199, 0.1332], ["O", "2i", 0.2109, 0.4204, 0.5198], ["O", "2i", 0.2728, 0.9846, 0.714], ["O", "2i", 0.3139, 0.0023, 0.0831], ["O", "2i", 0.3646, 0.7438, 0.7792], ["O", "2i", 0.3928, 0.7565, 0.1738], ["O", "2i", 0.3754, 0.8139, 0.5002], ["N", "2i", 0.2112, 0.4089, 0.3217], ["N", "2i", 0.2601, 0.548, 0.7888], ["N", "2i", 0.2771, 0.555, 0.9895], ["N", "2i", 0.301, 0.6167, 0.5118], ["N", "2i", 0.3084, 0.6167, 0.3177], ["N", "2i", 0.3867, 0.7595, 0.9809], ["H", "2i", 0.0846, 0.2291, 0.237], ["H", "2i", 0.1058, 0.8976, 0.7811], ["H", "2i", 0.1603, 0.2542, 0.5136], ["H", "2i", 0.1566, 0.2527, 0.033], ["H", "2i", 0.1902, 0.2528, 0.6451], ["H", "2i", 0.2375, 0.497, 0.689], ["H", "2i", 0.2921, 0.1678, 0.9688], ["H", "2i", 0.2559, 0.5053, 0.0451], ["H", "2i", 0.2982, 0.921, 0.6386], ["H", "2i", 0.3206, 0.6661, 0.6111], ["H", "2i", 0.3396, 0.6683, 0.2652], ["H", "2i", 0.3618, 0.9241, 0.048], ["H", "2i", 0.3962, 0.0704, 0.7525], ["H", "2i", 0.4471, 0.0847, 0.1348]], "relaxed_in": "r²SCAN+rVV10", "starting_structure": "a measured one from the Crystallography Open Database"}, "values": {"refractive_index_at_long_wavelengths": 1.63, "electronic_permittivity": 2.65, "refractive_index_at_589_nm": 1.65, "refractive_index_at_589_nm_by_polarisation": {"at 15° from a": 1.46, "nearly perpendicular to the ac plane": 1.72, "along c": 1.75}, "birefringence_at_long_wavelengths": 0.267, "birefringence_at_589_nm": 0.287, "abbe_number": 44, "onset_of_direct_absorption_at_1_per_μm_eV": 6.18, "onset_above_band_gap_eV": 0.12, "onset_of_direct_absorption_at_10_per_μm_eV": 6.26, "direct_absorption_at_589_nm_per_μm": 0, "efficiency_of_an_ideal_solar_cell_0.5_μm_thick_by_direct_absorption_percent": 0.0}, "ground_state": {"method": "r²SCAN+rVV10", "program": "dft", "energy_above_hull_meV_per_atom": 19, "magnetic_order": "none"}, "notes_on_the_results": {"notes": ["Every transition is moved up by 1.02 eV, which makes the least direct gap 6.08 eV, as in HSE06. That is also its band gap, to within 0.02 eV.", "The transition across r²SCAN+rVV10's least direct gap, at the zone-boundary point k = (0.5, 0, 0), is forbidden or nearly so: its Kane energy 2|p|²/m is under 0.01 eV. The first transition at that point whose mean Kane energy is 1 eV or more lies 0.32 eV higher.", "Some polarisation reaches 1 per μm at 6.14 eV, and at 6.62 eV all of them do, a spread of 0.48 eV. The first polarisation lies at 12° from c and the last at 11° from a, 86° apart.", "Up to 13 eV, the mean ε₂, smoothed by 0.1 eV, has a peak of 4.2 at 7.4 eV."]}, "run_times": {"this_property": ["HSE06 single point with band energies (77 atoms, 12 k-points, bands at 6 k-points): 42 s on 32 vCPUs (AMD EPYC).", "r²SCAN+rVV10 single point with independent-particle optics (77 atoms, 36 k-points, 18-point k-mesh for the optics, 330 bands, k·p interpolation between the k-points): 80 s on 16 vCPUs (AMD EPYC).", "r²SCAN+rVV10 single point with independent-particle optics (77 atoms, 36 k-points, 1 k-point for the optics, 123 empty bands): 59 s on 16 vCPUs (AMD EPYC).", "Together these used 59 vCPU-minutes."]}}